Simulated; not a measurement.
{"formula": "HfFeSn", "space_group": "Cmcm", "property": "magnetic ground state among collinear orders", "method": {"name": "r²SCAN", "program": "dft", "known_error": "On metals of V to Ni other than oxides and halides in our tests, it told rightly whether a magnet has a net moment or is an antiferromagnet in 82 of 96, made strong magnets' net moments 14% too large on average, and gave moments to 13 of 22 that have no magnetic order. Its competing phases and elements may have used any of our builds. Put on one zero, their energies agreed within 0.13 meV per atom in nine of ten, but about one magnetic run in fifty ended in another state."}, "notes": ["The moments are spins alone, and a site's is that within a sphere whose radius is about 0.4 of its atom's shortest bond.", "The values with spin–orbit coupling rest on a further run, with no atom moved and the spins started along c. All the others leave it out.", "r²SCAN puts the magnetic metals Cr, Fe and Co too low in energy beside many of their compounds, so one that has been made can seem unstable, most of all where that element is among its competing phases.", "Plain r²SCAN's moments in the antiferromagnetic metals that we tested were about right where the measured ones are large, but 1 to 2 μB too high where those are about 2 μB or less. Plain r²SCAN also gives moments, small or large, to many metals that have no magnetic order."], "caution": "Some of these results are doubtful; see the notes after them.", "structure": {"cell": {"a": 4.342, "b": 11.328, "c": 4.376}, "sites": [["Hf", "4c", 0, 0.1034, 0.25], ["Fe", "4c", 0, 0.7562, 0.25], ["Sn", "4c", 0, 0.3885, 0.25]], "relaxed_in": "r²SCAN", "starting_structure": "a calculated one from the Alexandria database"}, "values": {"magnetic_order": "antiferromagnetic", "kind_of_order_is_decided_in_this_method": true, "net_moment_μB_per_formula_unit": 0.0, "site_moments_μB": {"Hf": [0.29, -0.29], "Fe": [2.28, -2.28]}, "with_spin_orbit": {"sizes_of_spin_moments_μB": {"Hf": 0.29, "Fe": 2.27}}, "without_it_on_the_same_k_points": {"sizes_of_spin_moments_μB": {"Hf": 0.29, "Fe": 2.27}}, "list_of_orders": [{"order": "parallel spins", "energy_meV_per_magnetic_atom": 0}, {"order": "the ground state's order (spins opposed in none of the Fe–Fe pairs at 3.11 Å and all at 5.87 Å)", "energy_meV_per_magnetic_atom": 3.4}, {"order": "spins opposed in 1/4 of the Fe–Fe pairs at 3.11 Å and 1/4 at 5.87 Å", "energy_meV_per_magnetic_atom": 5.7}, {"order": "spins opposed in half of the Fe–Fe pairs at 3.11 Å and all at 5.87 Å", "energy_meV_per_magnetic_atom": 6.0}, {"order": "spins opposed in all of the Fe–Fe pairs at 3.11 Å and all at 5.87 Å", "energy_meV_per_magnetic_atom": 57}]}, "ground_state": {"method": "r²SCAN", "program": "dft", "energy_above_hull_meV_per_atom": 127}, "notes_on_the_results": {"notes": ["By their coarse meshes of k-points, the list's energies can be several meV off.", "Another structure of this formula, one built by analogy with a form of HfFeSi, in space group Pnma, lies 70 meV per atom below the crystal.", "Spins are parallel out to 4.38 Å, and opposed in all of the Fe–Fe pairs at 5.94 Å and in all at 6.07 Å. The spins form alternating (010) layers, 5.7 Å apart.", "This is the lowest state found from 16 collinear starts. The list's distances and energies, per Fe, are from rougher runs with fewer k-points, on the structure relaxed from parallel spins. With the two compared states relaxed and with the full k-points, this state lies 5.5 meV per Fe below parallel spins. The list leaves out further states, from +11.1 up."]}}